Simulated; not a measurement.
{"formula": "LaCuNb2O7Cl", "space_group": "Pbam", "property": "magnetic ground state among collinear orders", "method": {"name": "r²SCAN", "program": "dft", "known_error": "On insulators without a U in our tests, it told rightly whether a magnet has a net moment or is an antiferromagnet in 124 of 135, missed measured ordered moments by 0.4 μB on average, and gave an order to 9 of 22 that really have none. Its competing phases and elements may have used any of our builds. Put on one zero, their energies agreed within 0.13 meV per atom in nine of ten, but about one magnetic run in fifty ended in another state."}, "notes": ["The moments are spins alone, and a site's is that within a sphere whose radius is about 0.4 of its atom's shortest bond.", "A label such as O4 counts that element's sites, in the structure's order."], "caution": "Some of these results are doubtful; see the notes after them.", "structure": {"cell": {"a": 7.764, "b": 7.778, "c": 11.745}, "sites": [["La", "4g", 0, 0.2399, 0], ["Cu", "4h", 0.2312, 0.4942, 0.5], ["Nb", "8i", 0.248, 0.5001, 0.1925], ["O", "4e", 0, 0, 0.1793], ["O", "4f", 0, 0.5, 0.138], ["O", "4g", 0.2107, 1, 0], ["O", "8i", 0.2219, 0.4997, 0.3426], ["O", "8i", 0.2499, 0.75, 0.1547], ["Cl", "4h", 0.0749, 0.2317, 0.5]], "relaxed_in": "r²SCAN", "starting_structure": "a calculated one from the Open Quantum Materials Database"}, "values": {"magnetic_order": "antiferromagnetic", "kind_of_order_is_decided_in_this_method": true, "net_moment_μB_per_formula_unit": 0.0, "site_moments_μB": {"Cu": [0.63, -0.63], "O4": [0.06, -0.06], "Cl": [0.18, -0.18]}, "list_of_orders": [{"order": "the ground state's order (spins opposed in none of the Cu–Cu pairs at 3.59 Å, none at 3.90 Å and all at 11.74 Å)", "energy_meV_per_magnetic_atom": -0.9}, {"order": "parallel spins", "energy_meV_per_magnetic_atom": 0}, {"order": "spins opposed in all of the Cu–Cu pairs at 3.59 Å, all at 3.90 Å and all at 11.74 Å", "energy_meV_per_magnetic_atom": 1.2}, {"order": "spins opposed in all of the Cu–Cu pairs at 3.59 Å, none at 3.90 Å and all at 11.74 Å", "energy_meV_per_magnetic_atom": 2.0}]}, "ground_state": {"method": "r²SCAN", "program": "dft", "energy_above_hull_meV_per_atom": 30}, "notes_on_the_results": {"notes": ["By their coarse meshes of k-points, the list's energies can be several meV off.", "Spins are parallel out to 11.67 Å, and opposed in all of the Cu–Cu pairs at 11.74 Å and in none at 11.94 Å. The spins form alternating (001) layers, 11.7 Å apart.", "This is the lowest state found from 14 collinear starts. The list's distances and energies, per Cu, are from rougher runs with fewer k-points, on the structure relaxed from parallel spins. With the full k-points, and relaxed only where that promised a gain, this state lies 0.9 meV per Cu below parallel spins. Relaxing this order promised next to no gain, so its structure is the one to which the parallel start relaxed. The list leaves out further states, from +2.0 up.", "Without a U, the gap in r²SCAN of a compound with moments on an open d shell can be several times too narrow."]}}